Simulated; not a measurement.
{"formula": "HgC10N2H8Br2", "space_group": "Cmmm", "property": "band gap under pressure", "method": {"name": "r²SCAN+rVV10, from cells of slightly less and more volume with the shape and atoms relaxed, at 0 K", "program": "dft", "known_error": "In our tests of r²SCAN on nine mostly stiff crystals without moments, the gap's dE/d ln V was on average 1.0 eV from the measured one and its dE/dP 7 meV per GPa, though a soft crystal's error per GPa can be many times that."}, "notes": ["Its molecules, chains or layers are only weakly bound to one another, so the modulus, and any slope per GPa, is rough.", "The slopes leave out spin–orbit coupling, which can change them.", "The remaining notes are on the crystal's structure and ground state.", "The gap in r²SCAN+rVV10 is typically 20 to 30% too narrow, by our tests."], "caution": "Some of these results are doubtful; see the notes after them.", "structure": {"cell": {"a": 11.62, "b": 12.635, "c": 3.869}, "sites": [["N", "4g", 0.1966, 0, 0], ["H", "8p", 0.0846, 0.3289, 0], ["H", "8p", 0.203, 0.1625, 0], ["Hg", "2a", 0, 0, 0], ["C", "4g", 0.4364, 0, 0], ["C", "8p", 0.1263, 0.4055, 0], ["C", "8p", 0.2452, 0.4088, 0], ["Br", "4j", 0, 0.1703, 0.5]], "relaxed_in": "r²SCAN+rVV10", "starting_structure": "a measured one from the Crystallography Open Database"}, "values": {"gap_slope_with_pressure_meV_per_GPa": -166, "gap_slope_with_log_volume_eV": 2.8, "least_direct_gap_slope_with_log_volume_eV": 1.16, "hydrostatic_bulk_modulus_GPa": 16.8}, "ground_state": {"method": "r²SCAN+rVV10", "program": "dft", "energy_above_hull_meV_per_atom": 251, "band_gap_eV": 1.84, "band_gap_with_spin_orbit_eV": 1.79, "magnetic_order": "none"}, "notes_on_the_results": {"notes": ["With 2% less and more volume (steps of 0.02 in ln V), and the shape and atoms relaxed, the pressure changes by +0.36 and −0.31 GPa, which is a bulk modulus of 16.8 GPa. Each 1% of volume changes a by 0.09%, b by 0.34% and c by 0.57%.", "The r²SCAN+rVV10 gap changes by −58 meV when squeezed and by +54 meV when stretched, so dE/d ln V is 2.80 eV and dE/dP is −166.5 meV per GPa.", "The least direct gap changes by −24 meV when squeezed and by +22 meV when stretched, so its dE/d ln V is 1.16 eV and its dE/dP is −69.0 meV per GPa.", "Its elastic constants didn't settle whether the structure is mechanically stable, and these results are for it with its symmetry kept."]}, "run_times": {"this_property": ["r²SCAN+rVV10 relaxation in a fixed cell, 8 runs (23 atoms, 150 k-points): from 6 s (1 step) to 14 s (6 steps) on 16 vCPUs (AMD EPYC), summing to 79 s.", "r²SCAN+rVV10 single point with band energies, 3 runs (23 atoms, 40 k-points): from 3 s (bands at 20 k-points) to 5 s (bands at 43 k-points) on 16 vCPUs (AMD EPYC), summing to 13 s.", "Together these used 25 vCPU-minutes."]}}